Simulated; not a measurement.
{"formula": "GaAlAs2", "space_group": "R3m", "property": "surface energy and band edges", "of": {"face": "(0 1 -1 5)", "terminations": ["Ga, with As at 0.32 Å beneath it as cut", "As, with Al at 0.33 Å beneath it as cut"]}, "method": {"name": "r²SCAN on a slab", "program": "dft"}, "notes": ["The cut breaks 5.7 Al–As (2.45 to 2.46 Å) and 2.9 Ga–As (2.46 Å) bonds per nm², for the two new faces together.", "The slab's two sides differ, so its energy and stress are their means, and any pair of numbers is in the order of the terminations.", "The slab is bare and stoichiometric. A learned potential (PET-OMat) chose its cut.", "The remaining notes are on the crystal's structure and ground state.", "The gap in r²SCAN is typically 20 to 30% too narrow, by our tests."], "caution": "Some of these results are doubtful; see the notes after them.", "values": {"mean_surface_energy_J_per_m2": null, "ionisation_energy_eV": null, "electron_affinity_eV": null}, "structure": {"cell": {"a": 4.012, "c": 19.652}, "sites": [["Ga", "3a", 0, 0, 0], ["Al", "3a", 0, 0, 0.4995], ["As", "3a", 0, 0, 0.125], ["As", "3a", 0, 0, 0.6247]], "relaxed_in": "r²SCAN", "starting_structure": "a calculated one from the Materials Project", "slab": {"atoms": 32, "thickness_A": 20.8, "surface_cell": {"a": 4.01, "b": 8.97, "gamma": 77.1}}}, "ground_state": {"method": "r²SCAN", "program": "dft", "energy_above_hull_meV_per_atom": 3, "magnetic_order": "none"}, "notes_on_the_results": {"notes": ["As cut, the slab has an electric field inside, from a polar cut or from charge that passes between its sides, and it wasn't relaxed. Another termination of this face needn't have one. Such a field tilts a slab's levels, and makes its energy depend on its thickness. So its figures are unreliable, and none is given as a value."], "on_the_method": {"known_error": "None applies, since it gives no value."}}, "run_times": {"this_property": ["The learned potential PET-OMat, first guess at the structure, which DFT may not use (4 atoms): 10 s on 4 vCPUs (AMD EPYC).", "The learned potential PET-OMat, screening and relaxations of candidate slabs, 5 runs (at most 128 atoms): from 26 s (1 face) to 2.5 min (12 faces) on 16 vCPUs (AMD EPYC), summing to 5.5 min.", "r²SCAN relaxation in a fixed cell, 4 runs (cell with vacuum): from 25 s (28 atoms, 8 k-points, 4 steps) to 37 s (40 atoms, 9 k-points, 5 steps) on 16 vCPUs (AMD EPYC), summing to 1.9 min.", "r²SCAN single point, 15 runs: from 7 s (4 atoms, 108 k-points) to 1.7 min (4 atoms, 2,450 k-points) on 4 vCPUs (AMD EPYC), summing to 6.7 min.", "r²SCAN single point, 12 runs: from 22 s (40 atoms, 9 k-points, cell with vacuum) to 2.7 min (56 atoms, 56 k-points, cell with vacuum) on 16 vCPUs (AMD EPYC), summing to 10 min.", "r²SCAN single point with band energies, 2 runs (40 atoms, cell with vacuum): 40 s (9 k-points, bands at 20 k-points) and 71 s (10 k-points, bands at 21 k-points) on 16 vCPUs (AMD EPYC).", "r²SCAN single point with band energies, 2 runs (4 atoms, bands at 1 k-point): 4 s (108 k-points) and 5 s (196 k-points) on 4 vCPUs (AMD EPYC).", "HSE06 single point with band energies (4 atoms, 196 k-points, bands at 1 k-point): 49 s on 16 vCPUs (Intel Xeon).", "HSE06 single point, 2 runs (28 atoms, cell with vacuum): 4.0 min (4 k-points) and 6.0 min (6 k-points) on 16 vCPUs (AMD EPYC).", "Together these used 8.5 vCPU-hours.", "These runs were for 7 cuts of its faces together."]}}